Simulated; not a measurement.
{"formula": "Sc6Sn2C", "space_group": "Fm-3m", "property": "relaxed structure and formation energy", "method": {"name": "r²SCAN", "program": "dft", "known_error": "On alloys and other crystals with few anions or none in our tests, it missed measured formation enthalpies by 0.05 eV per atom and volumes by 1.5% on average. Its competing phases and elements may have used any of our builds. Put on one zero, their energies agreed within 0.13 meV per atom in nine of ten, but about one magnetic run in fifty ended in another state."}, "notes": ["A learned potential took the relaxation's first steps, and DFT finished it. No distortion of lower symmetry was looked for, except any that an order of spins or orbitals brings, so the crystal may be unstable against one.", "The values with spin–orbit coupling rest on a further run, with no atom moved and the spins started along c. All the others leave it out.", "The hull is built from a list of measured and predicted phases of these elements, in the same method. Most of those were relaxed by a learned potential and then loosely by DFT, which in a few left the potential's cell as it was.", "In our tests the cohesive energies of 22 transition metals missed by 0.4 eV per atom on average, and a compound carries its elements' errors in proportion.", "The states at the Fermi level are averaged over about 0.1 eV.", "Our list of phases has no other structure of this formula, so none was compared.", "r²SCAN puts grey tin, the reference for Sn, about 0.1 eV per atom too far below white tin, the metal (against the real difference in Mehl et al., arXiv:2010.07168). So a metal's formation energy can be about 0.1 eV too high for each Sn atom, as our fit to measured intermetallics also finds, with a wide scatter. That changes its energy above the hull only where elemental Sn is a competing phase."], "caution": "Some of these results are doubtful; see the notes after them.", "values": {"formation_energy_eV_per_atom": -0.687, "energy_above_hull_meV_per_atom": 39, "cohesive_energy_eV_per_atom": 4.94, "band_gap_eV": 0.0, "states_at_fermi_level_per_eV_per_atom": 0.89, "unenhanced_sommerfeld_coefficient_mJ_per_K2_per_mol_of_atoms": 2.1, "density_g_per_cm3": 4.64, "volume_Å3_per_atom": 20.64, "magnetic_order": "ferromagnetic", "kind_of_order_is_decided_in_this_method": true, "net_moment_μB_per_formula_unit": 2.82, "formation_energy_with_spin_orbit_eV_per_atom": -0.687, "band_gap_with_spin_orbit_eV": 0.0, "states_at_fermi_level_with_spin_orbit_per_eV_per_atom": 0.9, "dimensions_of_bonding": 3, "is_polar": false, "nearest_neighbours_Å": {"Sc–C": 2.24, "Sc–Sn": 3.2}, "neighbours": {"Sc": "1 C at 2.24 Å, 8 Sc (4 at 3.16 and 4 at 3.24 Å) and 4 Sn at 3.20 Å", "Sn": "12 Sc at 3.20 Å [cuboctahedron]", "C": "6 Sc at 2.24 Å [CSc₆ octahedron]"}, "lowest_mixture_of_other_formulas": [{"formula": "Sc3SnC", "space_group": "Pm-3m", "share_of_atoms": 0.556, "formation_energy_eV_per_atom": -0.898, "structure_is_from": "the Materials Project"}, {"formula": "Sc3Sn", "space_group": "P6_3/mmc", "share_of_atoms": 0.444, "formation_energy_eV_per_atom": -0.509, "structure_is_from": "the Materials Project"}], "energy_above_that_mixture_meV_per_atom": 39}, "structure": {"cell": {"a": 9.057}, "sites": [["Sc", "24e", 0.2469, 0, 0], ["Sn", "8c", 0.25, 0.25, 0.25], ["C", "4a", 0, 0, 0]], "relaxed_in": "r²SCAN", "before_relaxation": {"source": "a calculated one from the Alexandria database", "space_group": "Fm-3m", "cell": {"a": 9.074}, "sites": [["Sc", "24e", 0.2455, 0, 0], ["Sn", "8c", 0.25, 0.25, 0.25], ["C", "4a", 0, 0, 0]]}}, "notes_on_the_results": {"notes": ["The formation energy is relative to hcp Sc (ferromagnetic in r²SCAN, unlike the real metal; the moments lower that metal by about 40 meV per Sc atom), grey Sn and graphite.", "DFT often gives a metal weak moments that the real one lacks, so this one's may not be real."]}, "run_times": {"relaxation_and_ground_state": ["The learned potential PET-MAD, first guess at the structure, which DFT may not use (9 atoms): 15 s on 4 vCPUs (AMD EPYC).", "r²SCAN single point, 10 runs (9 atoms): from 6 s (6×6×6 k-mesh, light settings) to 45 s (6×6×6 k-mesh, spin-polarised, light settings) on 4 vCPUs (AMD EPYC), summing to 3.8 min.", "r²SCAN single point, 5 runs (18 atoms, 108 k-points, spin-polarised, light settings): 7 to 16 s each on 16 vCPUs, summing to 53 s.", "r²SCAN relaxation (9 atoms, 6×6×6 k-mesh, spin-polarised, 4 steps): 10 s on 16 vCPUs (AMD EPYC).", "r²SCAN relaxation (9 atoms, 6×6×6 k-mesh, 4 steps): 13 s on 4 vCPUs (AMD EPYC).", "r²SCAN single point with band energies (9 atoms, 8×8×8 k-mesh, bands at 51 k-points, spin-polarised): 10 s on 16 vCPUs (AMD EPYC).", "r²SCAN single point with density of states (9 atoms, 5×5×5 k-mesh, 10×10×10 k-mesh for the density of states, spin-polarised): 19 s on 4 vCPUs (AMD EPYC).", "r²SCAN+SOC single point with density of states (9 atoms, 5×5×5 k-mesh, 10×10×10 k-mesh for the density of states): 24 s on 16 vCPUs (AMD EPYC).", "Together these used 44 vCPU-minutes."]}}